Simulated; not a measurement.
{"formula": "FeNbO4", "space_group": "C2/m", "property": "Bader charges", "method": {"name": "r²SCAN+U (U = 2.5 eV on Fe), with Bader's analysis of the density", "program": "our DFT code", "known_error": "In our tests on over 100 crystals, our DFT code's and VASP's mean charges of an element differed by 0.01 e in the median, and by about 0.3 e at most, in perchlorates, where our DFT code's match a calculation with all the electrons."}, "notes": ["Sites are numbered by element in the order of the structure's list, and are given only where an element's atoms differ by 0.05 e or more.", "A Bader charge is not an oxidation state: in a salt it's usually smaller, and in an alloy it also counts how the atoms share the space.", "Our own script averages the atoms' charges, and gives any maximum of the density on a bond between two like atoms of a non-metal or metalloid to those atoms.", "The remaining notes are on the crystal's structure and ground state.", "In our tests on oxides, the gap in r²SCAN with a U missed measured ones by 0.5 eV on average, and was about as often too wide as too narrow.", "r²SCAN+U can choose the wrong magnetic order, or give one to a crystal that really has none."], "values": {"mean_charges_e": {"Fe": 1.97, "Nb": 2.85, "O": -1.21}, "charges_of_unlike_sites_e": {"O1": -1.21, "O2": -1.11, "O3": -1.27, "O4": -1.23}, "mean_basin_volumes_Å3": {"Fe": 7.8, "Nb": 9.5, "O": 14.6}}, "structure": {"cell": {"a": 12.549, "b": 3.838, "c": 6.694, "beta": 107.54}, "sites": [["Fe", "4i", 0.1985, 0, 0.3103], ["Nb", "4i", 0.1032, 0, 0.7279], ["O", "4i", 0.054, 0, 0.3657], ["O", "4i", 0.137, 0, 0.0091], ["O", "4i", 0.2568, 0, 0.6472], ["O", "4i", 0.3651, 0, 0.2988]], "relaxed_in": "r²SCAN+U (U = 2.5 eV on Fe)", "starting_structure": "a calculated one from the Materials Project"}, "ground_state": {"method": "r²SCAN+U", "program": "our DFT code", "energy_above_hull_meV_per_atom": 0, "magnetic_order": "antiferromagnetic"}, "run_times": {"this_property": ["Our DFT code, r²SCAN+U single point with Bader charges (24 atoms, 144 k-points, spin-polarised): 37 s on 16 vCPUs (AMD EPYC)."]}}